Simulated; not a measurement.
{"material": "P4₁2₁2 Ti₅Si₄(100) on Imm2 Cu₂GeTe₃(010)", "family": "joints between two conductors", "design": {"substrate": "Cu2GeTe3", "film": "Ti5Si4", "fit": 1}, "method": "One abrupt interface between two stoichiometric slabs in vacuum, at 0 K, with the film strained to the substrate. Indices are on the axes of each space group's standard setting. Each crystal was relaxed beforehand in r²SCAN+rVV10 in VASP. The learned potential PET-MAD ranked its faces and endings, and with D3 chose the arrangement, and but for magnetic metals and some other magnets set the film's thinning and inner displacements and each slab's far face, which DFT holds as they are. r²SCAN+rVV10 in our DFT code (PAW, 480 eV, dipole correction) relaxed up to 6 Å on each side of the interface, and the same atoms of each slab alone, for up to three pairs of endings. The values are those of the pair with the highest work of separation less the cost of its two cuts, which is the potential's less what the bare slabs gain in DFT.", "check_against_measurements": {"summary": "The works were compared with published values for 30 pairs. The 6 pairs of solid elements, whose values rest on estimated surface energies, were 0.27 J/m² off (root mean square), but the 24 of a metal on a carbide, nitride or boride, mostly measured as liquid drops and then raised by 28% (the median by which the solid metals' calculated surface energies exceed their liquids' measured surface tensions), were 1.3 J/m² too high on average, and their differences hardly beat predicting none (1.15 against 1.26 J/m²). The work functions of 41 faces, nearly all of elements, were 0.31 eV off, and 0.11 eV too low on average. Works between other compounds, and the distance, are unchecked. About a fifth of the library was added after this comparison: most of its magnets, ordered alloys and semimetals, every crystal of over 24 atoms, and those with Pr, Nd or a noble gas.", "properties": {"work of separation": {"bar": "missed, with an error in a change of 1.18 J/m², against a bar of 0.45 and 1.44 for predicting no change", "least_change_taken_as_resolved": "1.45 J/m²"}, "contact potential": {"bar": "missed, with an error in a change of 0.41 eV, against a bar of 0.30 and 0.82 for predicting no change", "least_change_taken_as_resolved": "0.45 eV"}}}, "warnings": ["Only those faces of Ti₅Si₄ that have small cells were tried, so it may have one of lower energy.", "Nothing tests how far the two crystals would react in time, or whether this interface could be grown. Other faces, endings or oxygen contents can give very different values."], "caution": "Some of these results are doubtful; see the notes after them.", "substrate": {"formula": "Cu2GeTe3", "space_group": "Imm2", "lattice_lengths_A": [4.28, 12.592, 5.886], "face": "(010)", "cells_in_the_ending": 1, "outer_planes_before_relaxing": "CuTe, GeTe at 2.2 Å", "on_the_relaxed_bare_face": "each element's outermost atom lies at a depth of 0.0 Å for Te, 0.7 Å for Cu and 2.2 Å for Ge", "bare_work_function_eV": 4.67}, "film": {"formula": "Ti5Si4", "space_group": "P4_12_12", "lattice_lengths_A": [6.679, 6.679, 12.144], "face": "(100)", "cells_in_the_ending": 1, "outer_planes_before_relaxing": "Ti₂Si, Ti₂Si at 0.4 Å, Ti₃Si at 1.3 Å, Si₂ at 1.7 Å", "on_the_relaxed_bare_face": "each element's outermost atom lies at a depth of 0.0 Å for Si and 0.4 Å for Ti", "note": "The lattice lengths are the unstrained crystal's, and the bare levels the strained film's.", "bare_work_function_eV": 3.86}, "fit": "2 cells of Ti₅Si₄(100) on 6 of Cu₂GeTe₃(010), with [001] along [001], in 151.2 Å² and 216 atoms; the film is strained by −3.1% and −3.9% in the plane and +2.2% along its normal", "values": {"work_of_separation_J_per_m2": 2.07, "shortest_distance_across_A": 2.31, "contact_potential_eV": -0.82}, "standard_errors": {}, "definitions": {"work_of_separation_J_per_m2": "The energy to part the interface into two relaxed slabs, with the film still strained.", "shortest_distance_across_A": "The shortest distance between an atom of the substrate and one of the film.", "contact_potential_eV": "The film's work function less the substrate's, on the bare faces that join."}, "search": ["the learned potential PET-MAD, with D3's dispersion, relaxed 48 placings of 3 pairs of endings, and has a work of separation of 2.23 J/m² for this one", "Cu₂GeTe₃ ends, before relaxing and in one cell of its face, in CuTe, GeTe at 2.2 Å", "Ti₅Si₄ ends, before relaxing and in one cell of its face, in Ti₂Si, Ti₂Si at 0.4 Å, Ti₃Si at 1.3 Å, Si₂ at 1.7 Å", "Ti₅Si₄ is chiral, and the search may have laid it in either hand"], "other_endings": ["in the same DFT with Ti₅Si₄ ending in Ti₃Si, Si₂ at 0.4 Å, TiSi₂ at 1.1 Å, Ti₂Si at 1.4 Å, which ranks 0.31 J/m² behind: contact potential −0.91 eV and work of separation 1.75 J/m², with a bare work function of 3.76 eV for Ti₅Si₄ and Si–Cu nearest across (its joined cell's furthest atom, of Cu, moved 2.06 Å; less sure, for a rearranged joined cell and the start of a reaction or of mixing)", "in the same DFT with Ti₅Si₄ ending in Si, Ti₂ at 0.3 Å, Ti₃Si at 1.3 Å, Si₂ at 1.7 Å (the cut goes through a plane of Ti₄Si, and leaves it partly filled, with Ti₂), which ranks 0.44 J/m² behind: contact potential −0.40 eV and work of separation 1.45 J/m², with a bare work function of 4.27 eV for Ti₅Si₄ and Si–Cu nearest across (its joined cell's furthest atom, of Cu, moved 2.38 Å; less sure, for a rearranged joined cell and the start of a reaction or of mixing)"], "bonding": "shortest distance across 2.31 Å (Si–Cu, the film's atom first); contacts within 1.17 times their covalent radii and 0.7 Å of both atoms' shortest: Si–Cu 6.0 per nm² at 2.31–2.48 Å, Ti–Cu 9.3 per nm² at 2.58–2.98 Å, Ti–Te 9.9 per nm² at 2.63–3.24 Å, Ti–Ge 0.7 per nm² at 3.07 Å", "structure": {"cell_A": [[0.0, 11.772, 0.0], [-12.84, 0.0, 0.0], [0.0, 0.0, 38.4]], "symbols": "Te Cu Ge Te Cu Te Te Cu Ge Te Cu Te Te Cu Ge Te Cu Te Te Cu Ge Te Cu Te Te Cu Ge Te Cu Te Te Cu Ge Te Cu Te Te Cu Ge Te Cu Te Te Cu Ge Te Cu Te Te Cu Ge Te Cu Te Te Cu Ge Te Cu Te Te Cu Ge Te Cu Te Te Cu Ge Te Cu Te Si Ti Ti Ti Si Si Si Si Ti Ti Ti Si Si Ti Ti Ti Ti Si Si Ti Ti Ti Si Si Si Si Ti Ti Ti Si Si Ti Ti Ti Ti Si Si Ti Ti Ti Si Si Si Si Ti Ti Ti Si Si Ti Ti Ti Ti Si Si Ti Ti Ti Si Si Si Si Ti Ti Ti Si Si Ti Ti Ti Ti Si Si Ti Ti Ti Si Si Si Si Ti Ti Ti Si Si Ti Ti Ti Ti Si Si Ti Ti Ti Si Si Si Si Ti Ti Ti Si Si Ti Ti Ti Ti Si Si Ti Ti Ti Si Si Si Si Ti Ti Ti Si Si Ti Ti Ti Ti Si Si Ti Ti Ti Si Si Si Si Ti Ti Ti Si Si Ti Ti Ti Ti Si", "substrate_atoms": 72, "positions_from_the_learned_potential_A": [[-6.43, 4.37, 6.67], [-8.56, 11.37, 7.35], [-6.42, 3.13, 8.92], [-8.56, 1.5, 8.97], [-8.56, 0.02, 11.05], [-6.42, 4.54, 11.12], [-8.56, 1.52, 13.08], [-6.39, 2.85, 13.03], [-8.45, 0.05, 15.23], [-6.57, 4.37, 15.06], [-9.59, 4.93, 17.58], [-4.88, 3.39, 17.93], [-6.43, 10.25, 6.67], [-8.56, 5.49, 7.35], [-6.42, 9.02, 8.92], [-8.56, 7.38, 8.97], [-8.56, 5.9, 11.05], [-6.42, 10.42, 11.12], [-8.53, 7.6, 12.9], [-6.38, 8.96, 13.23], [-8.61, 5.99, 14.91], [-6.2, 10.33, 15.44], [-6.4, 8.84, 18.53], [-4.16, 7.51, 17.35], [-2.15, 4.37, 6.67], [-4.28, 11.37, 7.35], [-2.14, 3.13, 8.92], [-4.28, 1.5, 8.97], [-4.28, 0.02, 11.05], [-2.14, 4.54, 11.12], [-4.28, 1.45, 13.26], [-2.18, 2.81, 13.0], [-4.19, 0.37, 15.75], [-2.16, 4.4, 15.07], [-2.79, 4.85, 17.49], [-0.21, 1.64, 17.37], [-2.15, 10.25, 6.67], [-4.28, 5.49, 7.35], [-2.14, 9.02, 8.92], [-4.28, 7.38, 8.97], [-4.28, 5.9, 11.05], [-2.14, 10.42, 11.12], [-4.28, 7.56, 12.99], [-2.14, 8.9, 13.23], [-4.39, 5.98, 15.03], [-2.2, 10.28, 15.51], [-2.92, 10.01, 18.1], [-12.72, 7.56, 17.33], [-10.71, 4.37, 6.67], [-0.0, 11.37, 7.35], [-10.7, 3.13, 8.92], [-0.0, 1.5, 8.97], [-12.84, 0.02, 11.05], [-10.7, 4.54, 11.12], [-0.0, 1.52, 13.09], [-10.7, 2.9, 13.12], [-12.81, 0.05, 15.25], [-10.81, 4.35, 15.33], [-11.64, 3.66, 18.04], [-8.35, 1.61, 17.35], [-10.71, 10.25, 6.67], [-0.0, 5.49, 7.35], [-10.7, 9.02, 8.92], [-0.0, 7.38, 8.97], [-12.84, 5.9, 11.05], [-10.7, 10.42, 11.12], [-0.0, 7.51, 13.03], [-10.7, 8.87, 13.15], [-0.05, 6.05, 15.16], [-10.65, 10.22, 15.34], [-10.5, 8.96, 17.73], [-8.32, 7.9, 16.7], [-4.22, 3.43, 31.73], [-3.23, 9.71, 31.69], [-6.1, 8.57, 31.25], [-8.34, 2.51, 31.46], [-5.81, 1.78, 31.38], [-3.66, 7.32, 31.15], [-7.45, 6.33, 30.71], [-9.34, 0.28, 30.75], [-5.24, 11.2, 30.51], [-9.54, 4.94, 30.09], [-6.27, 4.09, 30.39], [-7.7, 10.28, 30.27], [-4.28, 9.08, 29.54], [-7.24, 0.94, 29.43], [-4.05, 2.07, 29.24], [-8.46, 7.98, 29.05], [-5.37, 6.84, 29.26], [-8.14, 3.19, 28.98], [-5.0, 4.46, 28.33], [-6.27, 9.87, 28.29], [-3.09, 10.92, 28.23], [-7.4, 5.41, 28.08], [-3.41, 6.14, 27.86], [-5.41, 0.45, 27.87], [-8.56, 1.51, 27.34], [-6.56, 7.61, 27.21], [-4.16, 8.37, 27.01], [-6.3, 2.83, 26.91], [-9.46, 3.86, 26.9], [-8.15, 9.3, 26.79], [-5.01, 10.56, 26.19], [-8.56, 6.92, 25.92], [-5.27, 5.79, 25.92], [-7.31, 11.68, 25.84], [-4.01, 1.03, 25.84], [-7.56, 4.67, 25.57], [-4.4, 3.4, 24.93], [-3.1, 9.77, 24.86], [-6.27, 8.73, 24.83], [-8.4, 2.47, 24.71], [-6.01, 1.72, 24.53], [-3.99, 7.42, 24.44], [-7.18, 6.35, 23.91], [-9.18, 0.27, 23.86], [-5.18, 11.3, 23.64], [-9.48, 5.04, 23.55], [-6.32, 3.98, 23.48], [-7.59, 10.35, 23.4], [-4.38, 9.09, 22.77], [-7.2, 0.96, 22.47], [-4.11, 2.08, 22.61], [-8.48, 7.97, 22.44], [-5.31, 6.81, 22.43], [-8.28, 3.21, 22.16], [-4.92, 4.44, 21.54], [-6.25, 9.95, 21.37], [-3.08, 10.87, 21.5], [-7.37, 5.38, 21.33], [-3.32, 6.16, 21.04], [-5.27, 0.53, 20.92], [-8.81, 1.48, 20.61], [-6.64, 7.63, 20.53], [-4.15, 8.4, 20.23], [-6.41, 2.8, 20.29], [-9.52, 3.82, 19.93], [-8.32, 9.33, 19.93], [-4.93, 10.62, 19.23], [-8.56, 6.86, 19.09], [-5.28, 5.85, 19.34], [-7.27, 11.74, 19.34], [-3.95, 1.01, 18.67], [-7.47, 4.65, 18.79], [-10.64, 3.43, 31.73], [-9.65, 9.71, 31.69], [-12.52, 8.57, 31.25], [-1.92, 2.51, 31.46], [-12.23, 1.78, 31.38], [-10.08, 7.32, 31.15], [-1.03, 6.33, 30.71], [-2.92, 0.28, 30.75], [-11.66, 11.2, 30.51], [-3.12, 4.94, 30.09], [-12.69, 4.09, 30.39], [-1.28, 10.28, 30.27], [-10.7, 9.08, 29.54], [-0.82, 0.94, 29.43], [-10.47, 2.07, 29.24], [-2.04, 7.98, 29.05], [-11.79, 6.84, 29.26], [-1.72, 3.19, 28.98], [-11.42, 4.46, 28.33], [-12.69, 9.87, 28.29], [-9.51, 10.92, 28.23], [-0.98, 5.41, 28.08], [-9.83, 6.14, 27.86], [-11.83, 0.45, 27.87], [-2.15, 1.51, 27.34], [-0.14, 7.61, 27.21], [-10.58, 8.37, 27.01], [-12.72, 2.83, 26.91], [-3.05, 3.86, 26.9], [-1.73, 9.3, 26.79], [-11.43, 10.56, 26.19], [-2.14, 6.92, 25.92], [-11.69, 5.79, 25.92], [-0.89, 11.68, 25.84], [-10.43, 1.03, 25.84], [-1.14, 4.67, 25.57], [-10.82, 3.4, 24.93], [-9.52, 9.77, 24.86], [-12.69, 8.73, 24.83], [-1.98, 2.47, 24.71], [-12.43, 1.72, 24.53], [-10.4, 7.42, 24.44], [-0.78, 6.34, 23.91], [-2.78, 0.26, 23.86], [-11.6, 11.3, 23.67], [-3.07, 5.04, 23.52], [-12.74, 3.99, 23.48], [-1.18, 10.36, 23.43], [-10.79, 9.09, 22.81], [-0.82, 0.96, 22.5], [-10.53, 2.09, 22.62], [-2.08, 7.97, 22.45], [-11.75, 6.81, 22.47], [-1.85, 3.21, 22.16], [-11.35, 4.45, 21.54], [-12.66, 9.94, 21.46], [-9.49, 10.89, 21.53], [-0.95, 5.4, 21.33], [-9.76, 6.13, 21.12], [-11.71, 0.48, 21.08], [-2.38, 1.47, 20.56], [-0.19, 7.66, 20.53], [-10.59, 8.37, 20.34], [-12.8, 2.77, 20.34], [-3.03, 3.84, 19.97], [-1.76, 9.31, 19.98], [-11.21, 10.58, 19.36], [-2.03, 6.87, 19.01], [-11.66, 5.91, 19.33], [-0.76, 11.71, 19.43], [-10.62, 1.19, 18.89], [-0.9, 4.59, 18.82]], "relaxed_positions_A": [[-6.43, 4.37, 6.67], [-8.56, 11.37, 7.35], [-6.42, 3.13, 8.92], [-8.56, 1.5, 8.97], [-8.56, 0.02, 11.05], [-6.42, 4.54, 11.12], [-8.58, 1.52, 13.04], [-6.4, 2.82, 12.99], [-8.46, 0.02, 15.16], [-6.63, 4.28, 15.05], [-9.55, 4.95, 17.54], [-4.89, 3.43, 17.92], [-6.43, 10.25, 6.67], [-8.56, 5.49, 7.35], [-6.42, 9.02, 8.92], [-8.56, 7.38, 8.97], [-8.56, 5.9, 11.05], [-6.42, 10.42, 11.12], [-8.54, 7.57, 12.9], [-6.39, 8.93, 13.2], [-8.6, 5.96, 14.93], [-6.21, 10.36, 15.36], [-6.42, 8.88, 18.61], [-4.17, 7.63, 17.41], [-2.15, 4.37, 6.67], [-4.28, 11.37, 7.35], [-2.14, 3.13, 8.92], [-4.28, 1.5, 8.97], [-4.28, 0.02, 11.05], [-2.14, 4.54, 11.12], [-4.28, 1.46, 13.23], [-2.18, 2.82, 12.99], [-4.24, 0.43, 15.74], [-2.1, 4.35, 15.08], [-2.83, 4.89, 17.48], [-0.1, 1.61, 17.35], [-2.15, 10.25, 6.67], [-4.28, 5.49, 7.35], [-2.14, 9.02, 8.92], [-4.28, 7.38, 8.97], [-4.28, 5.9, 11.05], [-2.14, 10.42, 11.12], [-4.28, 7.51, 13.01], [-2.17, 8.89, 13.25], [-4.4, 5.93, 15.11], [-2.26, 10.31, 15.55], [-2.93, 10.03, 18.17], [-12.66, 7.56, 17.35], [-10.71, 4.37, 6.67], [-0.0, 11.37, 7.35], [-10.7, 3.13, 8.92], [-0.0, 1.5, 8.97], [-12.84, 0.02, 11.05], [-10.7, 4.54, 11.12], [-0.01, 1.53, 13.05], [-10.71, 2.88, 13.1], [-12.82, 0.02, 15.2], [-10.8, 4.33, 15.28], [-11.61, 3.67, 18.07], [-8.37, 1.56, 17.3], [-10.71, 10.25, 6.67], [-0.0, 5.49, 7.35], [-10.7, 9.02, 8.92], [-0.0, 7.38, 8.97], [-12.84, 5.9, 11.05], [-10.7, 10.42, 11.12], [-0.02, 7.52, 13.01], [-10.7, 8.85, 13.13], [-0.04, 6.06, 15.15], [-10.65, 10.16, 15.31], [-10.47, 8.99, 17.73], [-8.28, 7.91, 16.69], [-4.22, 3.45, 31.78], [-3.22, 9.73, 31.74], [-6.09, 8.58, 31.3], [-8.33, 2.53, 31.51], [-5.8, 1.8, 31.43], [-3.66, 7.33, 31.2], [-7.44, 6.35, 30.76], [-9.34, 0.3, 30.8], [-5.24, 11.22, 30.56], [-9.54, 4.96, 30.14], [-6.26, 4.1, 30.44], [-7.7, 10.3, 30.32], [-4.28, 9.1, 29.59], [-7.23, 0.96, 29.48], [-4.05, 2.09, 29.29], [-8.45, 7.99, 29.1], [-5.37, 6.85, 29.31], [-8.14, 3.21, 29.03], [-4.99, 4.48, 28.38], [-6.27, 9.89, 28.34], [-3.08, 10.94, 28.28], [-7.39, 5.43, 28.13], [-3.4, 6.16, 27.91], [-5.41, 0.47, 27.92], [-8.56, 1.53, 27.39], [-6.55, 7.63, 27.26], [-4.16, 8.38, 27.06], [-6.29, 2.85, 26.96], [-9.46, 3.88, 26.95], [-8.15, 9.32, 26.84], [-5.01, 10.57, 26.24], [-8.56, 6.93, 25.97], [-5.26, 5.81, 25.97], [-7.31, 11.69, 25.89], [-4.01, 1.05, 25.89], [-7.56, 4.69, 25.62], [-4.39, 3.42, 24.98], [-3.09, 9.79, 24.91], [-6.27, 8.75, 24.88], [-8.39, 2.49, 24.76], [-6.0, 1.74, 24.58], [-3.98, 7.44, 24.49], [-7.18, 6.37, 23.96], [-9.18, 0.28, 23.9], [-5.18, 11.31, 23.68], [-9.47, 5.06, 23.58], [-6.32, 4.0, 23.52], [-7.58, 10.37, 23.43], [-4.37, 9.12, 22.83], [-7.21, 0.99, 22.51], [-4.11, 2.09, 22.62], [-8.47, 7.99, 22.47], [-5.3, 6.83, 22.47], [-8.28, 3.24, 22.19], [-4.91, 4.45, 21.57], [-6.24, 9.96, 21.38], [-3.07, 10.92, 21.52], [-7.35, 5.39, 21.35], [-3.31, 6.18, 21.08], [-5.28, 0.55, 20.97], [-8.81, 1.5, 20.66], [-6.64, 7.64, 20.56], [-4.14, 8.44, 20.26], [-6.39, 2.81, 20.31], [-9.49, 3.85, 19.91], [-8.33, 9.37, 19.97], [-4.95, 10.67, 19.25], [-8.58, 6.88, 19.1], [-5.23, 5.89, 19.35], [-7.29, 11.79, 19.36], [-3.98, 1.08, 18.73], [-7.42, 4.7, 18.79], [-10.64, 3.45, 31.78], [-9.64, 9.73, 31.74], [-12.51, 8.58, 31.3], [-1.91, 2.53, 31.51], [-12.22, 1.8, 31.43], [-10.08, 7.33, 31.2], [-1.03, 6.35, 30.76], [-2.92, 0.3, 30.8], [-11.66, 11.22, 30.56], [-3.12, 4.96, 30.14], [-12.68, 4.1, 30.44], [-1.28, 10.3, 30.32], [-10.7, 9.1, 29.59], [-0.81, 0.96, 29.48], [-10.47, 2.09, 29.29], [-2.03, 7.99, 29.1], [-11.79, 6.85, 29.31], [-1.72, 3.21, 29.03], [-11.41, 4.48, 28.38], [-12.69, 9.89, 28.34], [-9.5, 10.94, 28.28], [-0.97, 5.43, 28.13], [-9.82, 6.16, 27.91], [-11.83, 0.47, 27.92], [-2.14, 1.53, 27.39], [-0.13, 7.63, 27.26], [-10.58, 8.38, 27.06], [-12.71, 2.85, 26.96], [-3.04, 3.88, 26.95], [-1.73, 9.32, 26.84], [-11.43, 10.57, 26.24], [-2.14, 6.93, 25.97], [-11.68, 5.81, 25.97], [-0.89, 11.69, 25.89], [-10.43, 1.05, 25.89], [-1.14, 4.69, 25.62], [-10.81, 3.42, 24.98], [-9.51, 9.79, 24.91], [-12.69, 8.75, 24.88], [-1.98, 2.49, 24.76], [-12.42, 1.74, 24.58], [-10.4, 7.44, 24.49], [-0.77, 6.37, 23.96], [-2.78, 0.28, 23.89], [-11.6, 11.31, 23.72], [-3.07, 5.07, 23.54], [-12.73, 4.0, 23.52], [-1.17, 10.37, 23.46], [-10.78, 9.1, 22.86], [-0.82, 0.98, 22.53], [-10.53, 2.1, 22.64], [-2.08, 7.99, 22.47], [-11.73, 6.82, 22.5], [-1.85, 3.23, 22.2], [-11.33, 4.46, 21.57], [-12.65, 9.95, 21.47], [-9.49, 10.93, 21.56], [-0.93, 5.41, 21.34], [-9.74, 6.15, 21.16], [-11.7, 0.5, 21.11], [-2.36, 1.5, 20.59], [-0.19, 7.68, 20.55], [-10.59, 8.4, 20.35], [-12.79, 2.8, 20.36], [-3.02, 3.89, 19.97], [-1.74, 9.32, 20.02], [-11.21, 10.6, 19.39], [-2.04, 6.89, 19.04], [-11.62, 5.91, 19.36], [-0.75, 11.73, 19.44], [-10.6, 1.2, 18.91], [-0.9, 4.6, 18.79]], "largest_force_eV_per_A": 0.032}, "notes_on_the_results": {"warnings": ["The joined cell has rearranged, moving an atom of Cu in Cu₂GeTe₃ by 3.7 Å, and another search could end elsewhere.", "The crystals have begun to react or mix, and the values include that. These atoms have lost at least half of their shortest bonds to their own crystal, and are bonded to the other: 1 Cu of Cu₂GeTe₃ (from Te to Si) and 2 Te of Cu₂GeTe₃ (from Cu to Ti)."]}, "run_times": ["structure search with the learned potential PET-MAD and D3 (216 atoms): 794 s on 16 vCPUs (AMD EPYC).", "r²SCAN+rVV10 relaxation of a slab in our DFT code, 7 runs (72 to 216 atoms): 102 to 2,053 s each on 16 vCPUs (AMD EPYC, Intel Xeon).", "r²SCAN+rVV10 single point of a slab in our DFT code, 3 runs (216 atoms): 470 to 639 s each on 60 vCPUs (Intel Xeon).", "r²SCAN+rVV10 single point of a slab in our DFT code, 4 runs (72 to 144 atoms): 143 to 328 s each on 16 vCPUs (AMD EPYC)."]}